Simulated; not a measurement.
{"formula": "Fe4Rh2Pd3", "space_group": "P-3m1", "property": "plasma frequency and Fermi velocity", "method": {"name": "r²SCAN", "program": "The DFT code and BoltzTraP2 26.3.1", "known_error": "In our tests on 28 metals, its plasma frequencies missed the measured ones by 13% in the median and were mostly too high, most of all in the magnets Fe and FeSn, at 1.7 and 2.6 times the measured."}, "notes": ["BoltzTraP2 interpolated the bands from 3349 irreducible k-points. The sums over the Fermi surface are at 300 K, without spin–orbit coupling. The plasma frequency is Drude's, unscreened. All electrons are taken to have one mean free path λ, which isn't calculated. Correlations that make electrons heavier are left out.", "These are the figures of the magnetic order that is given, and can change much with that order.", "The remaining notes are on the crystal's structure and ground state.", "r²SCAN puts the magnetic metals Cr, Fe and Co too low in energy beside many of their compounds, so one that has been made can seem unstable, most of all where that element is among its competing phases.", "r²SCAN can give a metal moments that are too large, or that the real one lacks, and can choose the wrong order."], "caution": "The crystal's structure or ground state is in some doubt; see the notes after the results.", "values": {"plasma_frequency_eV": 5.04, "rms_fermi_velocity_1e5_m_per_s": 4.4, "resistivity_times_mean_free_path_1e-16_ohm_m2": 13.1, "lowest_plasma_frequency_eV": 4.96, "highest_plasma_frequency_eV": 5.2, "resistivity_times_mean_free_path_along_best_axis_1e-16_ohm_m2": 12.9, "resistivity_times_mean_free_path_along_worst_axis_1e-16_ohm_m2": 13.4, "spin_polarisation_of_current_percent": 80}, "structure": {"cell": {"a": 4.276, "c": 7.871}, "sites": [["Fe", "2c", 0, 0, 0.3439], ["Fe", "2d", "1/3", "2/3", 0.1068], ["Rh", "2d", "1/3", "2/3", 0.7868], ["Pd", "1a", 0, 0, 0], ["Pd", "2d", "1/3", "2/3", 0.4232]], "relaxed_in": "r²SCAN", "starting_structure": "a calculated one from the Alexandria database"}, "ground_state": {"method": "r²SCAN", "program": "dft", "energy_above_hull_meV_per_atom": 77, "magnetic_order": "ferromagnetic"}, "notes_on_the_results": {"notes": ["The plasma frequency is 4.96 eV in the ab plane and 5.20 along c, with a root mean square of 5.04.", "The resistivity times λ is 12.9 × 10⁻¹⁶ Ω m² in the ab plane and 13.4 along c, with a harmonic mean of 13.1.", "The mean plasma frequency is 4.78 eV for the majority spin and 1.60 eV for the minority spin, which add in squares. In these sums the two spins have 0.13 and 0.57 states per eV and atom, with root-mean-square velocities of 9.84 and 1.54 × 10⁵ m/s. With one relaxation time, the current's spin polarisation is 80%, in favour of the majority spin.", "The remaining notes are on the crystal's structure and ground state.", "The crystal's relaxation began in space group C2/m with 9 atoms in the primitive cell, and ended within 0.03 Å of the higher symmetry of space group P-3m1.", "The ground state leaves out spin–orbit coupling, which is strong on Rh, and can change or remove the moments, and with them the order and any gap."]}, "run_times": {"this_property": ["r²SCAN single point with band energies, 18 runs (9 atoms, 784 k-points, spin-polarised): from 22 s (bands at 372 k-points) to 88 s (bands at 320 k-points) on 16 vCPUs, summing to 14 min.", "BoltzTraP2, band interpolation and Boltzmann transport, 3 runs (9 atoms): from 24 s (11 bands, 168 irreducible k-points) to 39 s (11 bands, 1,197 irreducible k-points) on 4 vCPUs (AMD EPYC), summing to 93 s.", "BoltzTraP2, band interpolation and Boltzmann transport (9 atoms, 11 bands, 3,349 irreducible k-points): 45 s on 32 vCPUs (AMD EPYC).", "Together these used 4.2 vCPU-hours."]}}